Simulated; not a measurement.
{"formula": "SrCN2", "space_group": "Pnma", "property": "point defect", "of": {"defect": "P on N's site", "site": ["N", "4c", 0.4234, 0.25, 0.3151]}, "method": {"name": "r²SCAN supercell at one k-point, searched from several starting structures in PBEsol, relaxed in VASP, given its energies by single points in our DFT code, corrected for its size, and set against HSE06's band edges", "program": "VASP 6.6.1 for the supercells' structures, with our DFT code for their energies, our DFT code for the band edges and the permittivity, and pydefect 0.10.1 for the correction", "known_error": "This sort of defect wasn't checked systematically, but donors' levels deeper than 0.1 eV were 0.4 eV from measured ones on average, and anion vacancies' 0.6 eV, and localised holes were up to 0.8 eV too deep; formation energies were 0.5 eV off for Schottky and Frenkel pairs, nearly all in halides, and a like calculation of neutral oxygen vacancies was 0.8 eV off. All those tests but the oxygen vacancies' had VASP's energies for the supercells, and not our DFT code's. The cells weren't relaxed again in our DFT code, which would usually change the energies only slightly. A capture's relaxation and emission peak are more sensitive to that."}, "notes": ["An electron that might trap itself beside it wasn't sought. Only the nearest neighbours are listed, so longer bonds may be left out. HSE06 often makes so wide a gap too narrow, by a few tenths of an eV or, in the widest, by over 2 eV, so levels may lie further from one edge or both than is given, and one just inside the true gap may be missed. The edges' error also passes into the formation energies of charged states, and of those with a shallow or localised carrier.", "The remaining notes are on the crystal's structure and ground state.", "The gap in r²SCAN is typically 20 to 30% too narrow, by our tests."], "caution": "Some of these results are doubtful; see the notes after them.", "structure": {"cell": {"a": 12.448, "b": 3.966, "c": 5.401}, "sites": [["Sr", "4c", 0.1308, 0.25, 0.1131], ["C", "4c", 0.377, 0.25, 0.1143], ["N", "4c", 0.3274, 0.25, 0.9168], ["N", "4c", 0.4234, 0.25, 0.3151]], "relaxed_in": "r²SCAN", "starting_structure": "a calculated one from the Materials Project"}, "values": {"host_band_gap_eV": 4.84, "stable_charges": [1, 0], "further_charges_may_be_stable": true, "transition_levels": [{"charges": "+1/0", "above_valence_band_eV": 1.02, "below_conduction_band_eV": 3.82, "kind": "hole localised at the defect"}], "formation_energy_with_fermi_level_at_valence_band_top_eV": {"+1": 0.61, "0": 1.63}, "formation_energy_with_fermi_level_in_mid_gap_eV": 1.63, "growth_for_these_energies": {"favours_the_defect": "most", "chemical_potentials_from_elements_at_0_K_eV": {"P": -0.78, "N": -1.1}, "in_equilibrium_with": ["elemental C", "solid SrP from the Materials Project", "solid Sr₃P₃N₇ from OQMD"]}, "unpaired_electrons": {"+1": 1, "0": 0}, "capture_of_a_carrier": {"charge_before": 1, "captures": "electron", "zero_phonon_line_eV": 3.82, "relaxation_energy_eV": 0.8, "mean_phonon_energy_meV": 61, "huang_rhys_factor": 13.1, "classical_barrier_to_nonradiative_capture_eV": 2.86, "emission_peak_if_radiative_eV": 3.02, "emission_width_at_300_K_eV": 0.57}}, "ground_state": {"method": "r²SCAN", "program": "our DFT code", "energy_above_hull_meV_per_atom": 0, "magnetic_order": "none"}, "notes_on_the_results": {"notes": ["Charges from +2 to −4 were calculated, in a supercell of 64 atoms whose images lie 9.6 Å apart. There, at one mean-value k-point, away from Γ, VASP relaxed 22 defect structures with PBEsol, and then, with r²SCAN, the best at each charge that the defect held. A relaxation stops, often at its first step in the second functional, once it is predicted to gain under 4 meV more in the first or 8 meV in the second, and that gain is counted. One that runs out of steps may have up to 50 meV left. The size correction (after Kumagai and Oba) uses a static permittivity of 6.3 to 8.7 by axis. Of two sites it is on the one that is lowest at a charge of 0, by 0.03 eV in PBEsol. Its other charges were started only there, and on another site its levels may differ.", "Aligned by the mean electrostatic potential, HSE06's valence-band top lies 0.51 eV below r²SCAN's, and its conduction-band bottom 0.30 eV above r²SCAN's, whose gap is 4.02 eV with the supercell's settings. Unless it is said below, a deep level stays put while those edges move, so its depth changes by that edge's shift.", "The formation energies and levels are from single points in our DFT code with r²SCAN, at the same k-point, on the structures that VASP relaxed: the perfect cell's and the defect's at charges of +2, +1, 0, −1, −2, −3 and −4, and also as the trapped hole distorts it. The elements' energies are our DFT code's too, as the chemical potentials are. The structures, the spins, the orbitals that decide which states count and the relaxation that follows a capture are VASP's. So are r²SCAN's own gap and band edges above, and the energy by which the perfect crystal traps a carrier, which therefore compares only roughly with the energies here.", "At the level (+1/0) the hole is localised on and around one P (one with 1 C and 3 Sr neighbours). Its energy is taken from the orbital that it empties, in the distorted cell with that orbital filled, since r²SCAN would spread it out, and moves with the valence-band top from r²SCAN to HSE06.", "At a charge of 0, it has 1 C at 1.63 Å, where N had 1 C at 1.23 Å, and lies 0.4 Å off the site, and one C atom has moved 0.8 Å away from the defect's site. At a charge of −2, it has 1 C at 1.66 Å, where N had 1 C at 1.23 Å, and lies 0.6 Å off the site, and one N atom has moved 0.8 Å away from the defect's site. At a charge of +1 the defect has the localised hole. 55% of its orbital is on one P, with 27% on one N nearby. The P's bond to C, of 1.63 Å, lengthens by 0.02 Å, and its 3 bonds to Sr, of 2.95 to 3.05 Å, lengthen by between 0.06 and 0.09 Å.", "At a charge of −4 it or the atoms near it can rearrange, but the best such structure that was found didn't come out stable: it has 1 C at 1.83 Å, where N had 1 C at 1.23 Å, and lies 1.1 Å off the site, and one N atom has moved 0.8 Å away from the defect's site.", "At a charge of +1 the defect can capture an electron from the conduction-band bottom, which frees 3.82 eV. The atoms then move, by 3.5 amu^½ Å in mass-weighted distance, and give 0.80 eV to phonons, so the emission peaks at 3.02 eV. Of that relaxation, 0.36 eV is the correction for the cell's size, mostly for the ions' polarisation beyond it. The motion and its forces are only those within the cell. By the forces that set off that motion, the phonons' mean energy is 61 meV, and so the Huang–Rhys factor is 13. That makes the band 0.52 eV wide at half its height in the cold, and 0.57 eV at 300 K. The two states' parabolas cross 2.9 eV up, which is the classical barrier to capture without light. Any error in HSE06's gap passes into these energies. Stiff modes rule the phonons' mean energy, so the Huang–Rhys factor is a lower bound. The electron is taken from its band's edge, though by this method it first traps itself in this crystal, by 0.48 eV, which would lower the zero-phonon line by as much. In our tests in GaN, this method's emission peaks were 0.15 to 0.9 eV too low.", "At a charge of −2, but for the move of the conduction-band bottom to HSE06's, electrons are bound hardly more deeply than in the perfect crystal, if at all, and may lie on the host. So that charge isn't counted. By this method a hole also traps itself in the perfect crystal, by 0.43 eV, so no more than the rest of its depth binds it to the defect. Whether a charge more negative than 0 is stable isn't known, since that turns on an energy that this method can't give.", "N₂ is taken as no richer than at 1000 K and 1 bar, and all else is at 0 K. The supercell's shape and volume were held, and the strain around this P reaches its images, so the formation energies may be too high or too low.", "At one or more charges, the potentials at the distant atoms, on which the correction for the supercell's size is aligned, disagree among themselves. So that correction is unusually uncertain there, and the values that it's likeliest to spoil aren't given."]}, "run_times": {"this_property": ["Our DFT code, r²SCAN single point (16 atoms, 40 k-points): 4 s on 4 vCPUs (Intel Xeon 6975P-C).", "Our DFT code, HSE06 single point with band energies (16 atoms, 30 k-points, bands at 4 k-points): 36 s on 16 vCPUs (AMD EPYC).", "Our DFT code, r²SCAN single point with band energies (16 atoms, 72 k-points, bands at 4 k-points): 8 s on 4 vCPUs (AMD EPYC 9R45).", "Our DFT code, r²SCAN DFPT Γ-point phonons, permittivity and Born charges with their ground state (16 atoms, 40 k-points, further k-points of its own for the field's response): 26 s on 16 vCPUs (AMD EPYC).", "pydefect, finite-size charge corrections, 32 runs: 2 to 4 s each on 4 vCPUs, summing to 82 s.", "Our DFT code, r²SCAN single point, 9 runs (64 atoms, 1 k-point): from 31 s (charged cell) to 63 s (spin-polarised, charged cell) on 4 vCPUs (Intel Xeon), summing to 6.3 min.", "Our DFT code, r²SCAN single point with band energies (16 atoms, 72 k-points, bands at 14 k-points): 25 s on 4 vCPUs (Intel Xeon).", "Its runs, timed or not, include those on the perfect crystal, and any on an element, but not those behind its hull of competing phases."]}}